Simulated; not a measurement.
{"title": "On LaF₃(0001), NbCl₅ hands one Cl to one La atom, and leaves with one of the surface's halogen atoms", "sort": "barrier of a ligand exchange", "process": "A model of a step in thermal atomic layer etching. Materials and reagents are varied systematically, so this pair needn't be a known or workable etch.", "equation": "F* + NbCl₅ → Cl* + NbFCl₄", "notation": "A star marks what is bound to the surface. Each gas is the one written molecule, though some would condense or form dimers, as those of Al and Ga do strongly.", "surface": "LaF₃(0001). The reacting atom is one of the top La atoms, chosen for its low coordination. It starts with 9 F as neighbours, of which no F is terminal. Only paths that hand the ligand to that atom were searched.", "series": [{"series": "On fluorides and fluorinated surfaces, NbCl₅ hands one Cl to a metal atom, and leaves with one of the surface's halogen atoms", "what_changes": "the surface", "here": "LaF₃(0001)"}, {"series": "On LaF₃(0001), a reagent hands one Cl to one La atom, and leaves with one of the surface's halogen atoms", "what_changes": "the reagent", "here": "NbCl₅"}], "method": {"slab": "The slab was cut from the crystal, at r²SCAN+rVV10's lattice, as a stoichiometric and nonpolar one whose ending the learned potential PET-MAD chose. Both its sides were relaxed in r²SCAN+rVV10 before its lowest atoms were held. For this record DFT relaxed all but the 24 held atoms of the slab's 108 (La₂₇F₈₁), in a periodic cell of 12.39 by 12.39 Å at 60° (1.33 nm²) that is 27.5 Å high.", "dft": "Plane-wave PAW DFT, with a cutoff of 570 eV (around which the plane waves fade out), the Γ point alone, Gaussian smearing of 0.02 eV and a dipole correction. Each gas is one molecule in a box, at the same cutoff. Structures were converged on r²SCAN+rVV10's own forces, to 0.03 eV/Å unless a doubt says otherwise, by our optimiser, in which a learned potential only chooses the next point. Each energy is then a single point with a search for lower electronic states, magnetic ones included. The values in HSE06-D3(BJ), rev-vdW-DF2, RPBE and ωB97M-V are such single points on r²SCAN+rVV10's structures, and not those methods' own minima or saddles. RPBE has no dispersion term, so can put a state that dispersion binds, as it does a large adsorbed molecule, far too high.", "search": "Paths were searched with the potential PET-MAD (PET-MAD-S 1.6, learned from r²SCAN without spin), with D3(BJ) added. From 80 choices of reacting atoms it relaxed 201 poses with the bonds half made, tried to climb from 33 of them to saddles, and drove the bonds from 20 other starts, and found 32 paths, repeats included. The choices were of these sorts: Nb goes to a bridging F of the same La atom; Nb goes to a bridging F that isn't bonded to that La atom. 4 of the lowest paths were then tried in DFT. The record gives one that runs downhill from the gas if there is one, and otherwise the lowest, preferring those without side reactions. Each saddle has a negative curvature in DFT, and was followed down on both sides. A lower path, or another reaction altogether, may exist. Any barrier between the gas and the path's start wasn't searched for in DFT. Where a path's products lie above its saddle, it was ranked mostly by their energy in the potential. The potential also searched for deeper bound states, from about 30 starts in which the ligand had already passed.", "zero_point_terms": "They are harmonic, from the vibrations of 10 atoms at and around the reacting bonds, with all the others held.", "warnings": "The optimiser's points go through the program's interface for dynamics, which can warn of a trajectory's energy whenever the search jumps to an unrelated structure. A real change of electronic state at a given structure shows against its single point, and is then listed as a doubt."}, "known_errors": ["This sort missed our check against the temperatures at which chlorosilanes begin to exchange Cl for F on fluoride powders, which tests only an order. Over 14 cases, the path's highest point over the free reagent in r²SCAN+rVV10 put 16 of 22 like pairs (73%) in the measured order, where the mark was 75% and chance gives 50%. No other reagent or sort of surface was tested. Si(CH₃)₄, which doesn't react, lay above SiCl₄ on 5 of the 5 fluorides that have both values, where the mark was 5 of 6. No single step's measured barrier was found.", "A search with twice the effort and another seed led DFT to a highest saddle or a product over 0.1 eV lower in 8 of 28 repeated cases (by up to 1.19 eV), and to another sort of outcome in 3. On bare oxides alone, it found a lower one in 4 of 7. A finer k-mesh changed 14 cases' energies by 0.003 eV on average (0.4% of their mean size), and by at most 0.01.", "Molecules and crystals passed our check of the changes between like cases, against measured or tabulated enthalpies, which include the vibrations that these energies lack. r²SCAN+rVV10's mean errors, with their shares of the enthalpies' mean size, were 0.17 eV (5%) for 19 sublimations of halides, 0.10 eV (9%) for 13 gaseous dimers and adducts, 0.31 eV (33%) for 9 gas reactions that each exchange two to four F for Cl (half of it from InF₃ alone) and 0.33 eV (35%) for 4 reactions that form gaseous acetylacetonates. In the first two groups its values mostly lie above the enthalpies. On r²SCAN+rVV10's structures the four shares were 4, 8, 50 and 52% in HSE06-D3(BJ); 11, 10, 39 and 46% in rev-vdW-DF2; 43, 42, 41 and 53% in RPBE; 4, 5, 35 and 24% in ωB97M-V.", "Energies are electronic ones, extrapolated to no smearing, with no zero-point, thermal or entropy terms and no spin–orbit coupling. They hold for this slab and coverage, and the slab's size wasn't varied for this case."], "doubts": ["Some of these results are doubtful; see the notes after them."], "reacting_bonds": {"site_and_mechanism": "Nb goes to a bridging F that isn't bonded to that La atom", "bonds_to_form": ["Cl112–La27", "Nb109–F97"], "bonds_to_break": ["Nb109–Cl112"], "bonds_free_to_break_or_stay": ["F97–La5", "F97–La22"]}, "outcome": "One saddle was found on the path. This path's largest rise is from the path's start to the products apart. Off this path, a larger rise is the leaving molecule's desorption (with any later settling of the surface), after the exchange, from the most strongly bound state that a separate search found.", "values": [{"quantity": "barrier", "definition": "The energy of the saddle less that of the path's start.", "eV": {"r²SCAN+rVV10": 0.87, "HSE06-D3(BJ)": 0.91, "rev-vdW-DF2": 0.93, "RPBE": 1.12, "ωB97M-V": 0.85}, "agreement": "The slab's 4 methods with dispersion span 0.08 eV, or 9% of r²SCAN+rVV10's value.", "zero_point_term_to_add_eV": {"r²SCAN+rVV10": 0.01}}, {"quantity": "saddle's energy from the gas", "definition": "The energy of the saddle less that of the reactants apart. It's negative where the saddle lies below the gas's level.", "eV": {"r²SCAN+rVV10": -0.9, "HSE06-D3(BJ)": -0.99, "rev-vdW-DF2": -0.49, "RPBE": 1.09, "ωB97M-V": -1.0}, "agreement": "The slab's 4 methods with dispersion agree on the sign, and span 0.51 eV, or 57% of r²SCAN+rVV10's value. RPBE, without dispersion, has the opposite sign to r²SCAN+rVV10.", "zero_point_term_to_add_eV": {"r²SCAN+rVV10": 0.04}}, {"quantity": "reverse barrier", "definition": "The energy of the saddle less that of the path's end.", "eV": {"r²SCAN+rVV10": 0.19, "HSE06-D3(BJ)": 0.19, "rev-vdW-DF2": 0.13, "RPBE": 0.02, "ωB97M-V": 0.21}, "agreement": "The slab's 4 methods with dispersion span 0.08 eV, or 42% of r²SCAN+rVV10's value.", "zero_point_term_to_add_eV": {"r²SCAN+rVV10": 0.0}}, {"quantity": "largest rise", "definition": "Each method's own largest rise from one state to a later one, between the reactants and the products, among the path's states that it calculated. In r²SCAN+rVV10 it's from the path's start to the products apart.", "eV": {"r²SCAN+rVV10": 1.37, "HSE06-D3(BJ)": 1.46, "rev-vdW-DF2": 1.09, "RPBE": 1.12, "ωB97M-V": 1.35}, "agreement": "The slab's 4 methods with dispersion span 0.37 eV, or 27% of r²SCAN+rVV10's value.", "zero_point_term_to_add_eV": {"r²SCAN+rVV10": -0.02}}, {"quantity": "adsorption energy", "definition": "The energy of the path's start less that of the reactants apart. It's negative where the gas binds. That state is a chemically bound adduct, with Nb109–F97 formed. Only places near the reacting sites were searched.", "eV": {"r²SCAN+rVV10": -1.77, "HSE06-D3(BJ)": -1.9, "rev-vdW-DF2": -1.42, "RPBE": -0.03, "ωB97M-V": -1.85}, "agreement": "The slab's 4 methods with dispersion agree on the sign, and span 0.48 eV, or 27% of r²SCAN+rVV10's value.", "zero_point_term_to_add_eV": {"r²SCAN+rVV10": 0.03}}, {"quantity": "reaction energy", "definition": "The energy of the products apart less that of the reactants apart. It's negative where the step releases energy. The surface after was relaxed from this path's end, and may not be in its lowest form.", "eV": {"r²SCAN+rVV10": -0.4, "HSE06-D3(BJ)": -0.44, "rev-vdW-DF2": -0.32, "RPBE": -0.2, "ωB97M-V": -0.5}, "agreement": "The slab's 4 methods with dispersion agree on the sign, and span 0.18 eV, or 45% of r²SCAN+rVV10's value. RPBE, without dispersion, has the same sign as r²SCAN+rVV10.", "zero_point_term_to_add_eV": {"r²SCAN+rVV10": 0.01}}, {"quantity": "reaction energy before anything leaves", "definition": "The energy of the path's end less that of the reactants apart.", "eV": {"r²SCAN+rVV10": -1.09, "HSE06-D3(BJ)": -1.18, "rev-vdW-DF2": -0.63, "RPBE": 1.07, "ωB97M-V": -1.21}, "agreement": "The slab's 4 methods with dispersion agree on the sign, and span 0.58 eV, or 53% of r²SCAN+rVV10's value. RPBE, without dispersion, has the opposite sign to r²SCAN+rVV10.", "zero_point_term_to_add_eV": {"r²SCAN+rVV10": 0.04}}, {"quantity": "desorption energy of what leaves", "definition": "The energy of the products apart less that of the path's end. It includes the surface's relaxation afterwards, and no barrier to it was searched for.", "eV": {"r²SCAN+rVV10": 0.69, "HSE06-D3(BJ)": 0.74, "rev-vdW-DF2": 0.3, "RPBE": -1.27, "ωB97M-V": 0.71}, "agreement": "The slab's 4 methods with dispersion agree on the sign, and span 0.44 eV, or 64% of r²SCAN+rVV10's value. RPBE, without dispersion, has the opposite sign to r²SCAN+rVV10.", "zero_point_term_to_add_eV": {"r²SCAN+rVV10": -0.04}}, {"quantity": "energy of the deepest bound state that a separate search found", "definition": "From the reactants apart. The potential proposed it, and DFT relaxed it. The way into it wasn't calculated. In it the exchange is done, and the molecule that is to leave is still adsorbed. It has the bonds La5–F97 2.58, La5–Cl112 3.07, La15–Cl110 3.34, La16–Cl111 3.21, La22–Cl112 2.91, La27–Cl112 3.06, F93–Nb109 2.07, F97–Nb109 1.95, Nb109–Cl110 2.34, Nb109–Cl111 2.37, Nb109–Cl113 2.29 and Nb109–Cl114 2.26 Å.", "eV": {"r²SCAN+rVV10": -2.28, "HSE06-D3(BJ)": -2.41, "rev-vdW-DF2": -1.84, "RPBE": -0.36, "ωB97M-V": -2.43}, "agreement": "The slab's 4 methods with dispersion agree on the sign, and span 0.59 eV, or 26% of r²SCAN+rVV10's value. RPBE, without dispersion, has the same sign as r²SCAN+rVV10."}, {"quantity": "rise from that state", "definition": "The energy of the leaving gas and the surface after the step, less that state's. It is the leaving molecule's desorption (with any later settling of the surface), after the exchange, from the most strongly bound state that a separate search found. It matters only if the molecule reaches that state. The other values count from the path's own states.", "eV": {"r²SCAN+rVV10": 1.88, "HSE06-D3(BJ)": 1.97, "rev-vdW-DF2": 1.52, "RPBE": 0.16, "ωB97M-V": 1.93}, "agreement": "The slab's 4 methods with dispersion span 0.45 eV, or 24% of r²SCAN+rVV10's value."}], "rate_constants": {"about": "log₁₀ of rates in s⁻¹ over one saddle at one site, by harmonic transition-state theory. Each takes its method's energies, and r²SCAN+rVV10's quantum vibrations of the atoms that the zero-point terms cover, with those under 50 cm⁻¹ raised to that. The spread is that of the methods with dispersion. It isn't the whole error, since tunnelling, other paths, anharmonic motion and the other atoms' entropy are left out. None is given where a barrier is too low for the theory, or from a molecule that the method binds by under 3kT. They haven't been checked against measurements, and aren't rates of growth or etching.", "tables": [{"of": "From the gas over the saddle. It's for a free site and an ideal gas at 1 Torr, and holds while adsorbed molecules mostly desorb again. None is given where they would mostly fill the site. The products lie above this saddle, so the whole step can be far slower.", "rates": [{"celsius": 350, "log10_per_second": {"r²SCAN+rVV10": null, "HSE06-D3(BJ)": null, "rev-vdW-DF2": 2.4, "RPBE": -10.4, "ωB97M-V": null}}]}, {"of": "From the path's start over the saddle. The molecule can desorb instead, so this doesn't rank gases by how readily they react. The products lie above this saddle, so the whole step can be far slower.", "rates": [{"celsius": 150, "log10_per_second": {"r²SCAN+rVV10": 1.1, "HSE06-D3(BJ)": 0.7, "rev-vdW-DF2": 0.5, "RPBE": null, "ωB97M-V": 1.4}, "spread_in_decades": 0.9}, {"celsius": 250, "log10_per_second": {"r²SCAN+rVV10": 3.1, "HSE06-D3(BJ)": 2.8, "rev-vdW-DF2": 2.6, "RPBE": null, "ωB97M-V": 3.4}, "spread_in_decades": 0.8}, {"celsius": 350, "log10_per_second": {"r²SCAN+rVV10": 4.5, "HSE06-D3(BJ)": 4.2, "rev-vdW-DF2": 4.1, "RPBE": null, "ωB97M-V": 4.7}, "spread_in_decades": 0.6}]}, {"of": "Backwards from the path's end over the saddle. The molecule can desorb instead, so this doesn't rank gases by how readily they react.", "rates": [{"celsius": 150, "log10_per_second": {"r²SCAN+rVV10": 10.1, "HSE06-D3(BJ)": 10.1, "rev-vdW-DF2": 10.8, "RPBE": null, "ωB97M-V": 9.8}, "spread_in_decades": 1.0}, {"celsius": 250, "log10_per_second": {"r²SCAN+rVV10": 10.5, "HSE06-D3(BJ)": 10.5, "rev-vdW-DF2": 11.1, "RPBE": null, "ωB97M-V": 10.3}, "spread_in_decades": 0.8}, {"celsius": 350, "log10_per_second": {"r²SCAN+rVV10": 10.8, "HSE06-D3(BJ)": 10.8, "rev-vdW-DF2": 11.3, "RPBE": null, "ωB97M-V": 10.7}, "spread_in_decades": 0.6}]}]}, "notes": ["The potential also found a route to the products apart with no saddle, whose top it puts at -0.3 eV, so the gas may be able to leave without crossing this one.", "The bond Nb109–F97 is already made at the path's start, so the reagent is chemically bound there, and any barrier to that bond's forming is unknown."], "states": {"about": "All of these are r²SCAN+rVV10's, unless a key names another method. An atom's number is its place in the cell, and a bonded neighbour is any atom within about 1.3 times the sum of the covalent radii, which at a saddle can be a mere contact. Energies count from the surface before the step, with any arriving gas far away. An imaginary wavenumber is from DFT's curvature along a direction that the optimiser's model gave, so its size is a lower limit. A slab's gap and edges are those of the whole thin slab at its k-points, surface states and underside included, so they aren't the material's own. Where a molecule has no bound empty level, its LUMO is a state of its box. The dipole is the whole cell's, and is positive where its positive end is on top.", "in_order": [{"state": "the surface before the step", "is": "a minimum", "lengths_Å": {"F97–La5": 2.42, "F97–La22": 2.37}, "bonded_neighbours_Å": {"La5": "9 F at 2.37 to 2.97", "La22": "9 F at 2.37 to 2.97", "La27": "9 F at 2.37 to 2.97", "F97": "La22 2.37, La5 2.42"}, "bader_charges_e": {"La5": 2.39, "La22": 2.39, "La27": 2.39, "F97": -0.79}, "gap_eV": {"r²SCAN+rVV10": 6.93, "HSE06-D3(BJ)": 9.03}, "band_edges_from_the_vacuum_eV": {"r²SCAN+rVV10": {"highest_filled": -8.97, "lowest_empty": -2.04}, "HSE06-D3(BJ)": {"highest_filled": -10.03, "lowest_empty": -1.0}}, "dipole_e_Å": 0.01}, {"state": "the arriving gas", "is": "a molecule of NbCl₅", "lengths_Å": {"Nb109–Cl112": 2.27}, "bonded_neighbours_Å": {"Nb109": "Cl113 2.27, Cl112 2.27, Cl114 2.27, Cl111 2.32, Cl110 2.32", "Cl112": "Nb109 2.27"}, "bader_charges_e": {"Nb109": 2.41, "Cl112": -0.47}, "homo_lumo_gap_eV": {"r²SCAN+rVV10": 3.18, "HSE06-D3(BJ)": 4.05}}, {"state": "the path's start", "is": "a minimum", "energy_eV": -1.77, "lengths_Å": {"Cl112–La27": 3.1, "Nb109–F97": 2.08, "Nb109–Cl112": 2.4, "F97–La5": 2.58, "F97–La22": 2.58}, "bonded_neighbours_Å": {"La5": "9 F at 2.37 to 2.85, Cl111 3.29", "La22": "9 F at 2.41 to 2.88, Cl110 3.21", "La27": "9 F at 2.38 to 2.98, Cl112 3.10", "F97": "Nb109 2.08, La22 2.58, La5 2.58", "Nb109": "F97 2.08, Cl114 2.26, Cl113 2.30, Cl111 2.35, Cl110 2.37, Cl112 2.40", "Cl112": "Nb109 2.40, La27 3.10"}, "bader_charges_e": {"La5": 2.39, "La22": 2.39, "La27": 2.38, "F97": -0.77, "Nb109": 2.54, "Cl112": -0.57, "sum over the atoms from the gas": -0.03}, "gap_eV": {"r²SCAN+rVV10": 2.9, "HSE06-D3(BJ)": 3.76}, "dipole_e_Å": -0.17, "other_bonds_since_the_reactants": "La5–Cl111 and La22–Cl110 formed"}, {"state": "the saddle", "is": "a saddle", "energy_eV": -0.9, "lengths_Å": {"Cl112–La27": 2.76, "Nb109–F97": 2.02, "Nb109–Cl112": 3.37, "F97–La5": 2.55, "F97–La22": 2.52}, "angles_deg": {"Nb109–Cl112–La27": 113, "Cl112–Nb109–F97": 58, "La5–F97–Nb109": 110, "La22–F97–Nb109": 119}, "imaginary_wavenumber_per_cm": 47, "bonded_neighbours_Å": {"La5": "9 F at 2.37 to 2.66, Cl111 3.06", "La22": "10 F at 2.40 to 3.03, Cl110 3.22", "La27": "8 F at 2.41 to 2.83, Cl112 2.76", "F97": "Nb109 2.02, La22 2.52, La5 2.55", "Nb109": "F97 2.02, F91 2.16, Cl114 2.27, Cl113 2.29, Cl110 2.35, Cl111 2.40", "Cl112": "La27 2.76"}, "bader_charges_e": {"La5": 2.38, "La22": 2.39, "La27": 2.34, "F97": -0.75, "Nb109": 2.58, "Cl112": -0.71}, "gap_eV": {"r²SCAN+rVV10": 1.7, "HSE06-D3(BJ)": 2.54}, "dipole_e_Å": -0.46, "other_bonds_since_the_reactants": "La5–Cl111, La22–Cl110 and F91–Nb109 formed"}, {"state": "the path's end", "is": "a minimum", "energy_eV": -1.09, "lengths_Å": {"Cl112–La27": 2.66, "Nb109–F97": 2.06, "Nb109–Cl112": 4.05, "F97–La5": 2.54, "F97–La22": 2.52}, "bonded_neighbours_Å": {"La5": "9 F at 2.39 to 2.73, Cl111 3.19", "La22": "10 F at 2.41 to 2.90, Cl110 3.28", "La27": "8 F at 2.41 to 2.79, Cl112 2.66", "F97": "Nb109 2.06, La22 2.52, La5 2.54", "Nb109": "F97 2.06, F91 2.14, F96 2.17, Cl114 2.29, Cl113 2.36, Cl110 2.36, Cl111 2.40", "Cl112": "La27 2.66"}, "bader_charges_e": {"La5": 2.38, "La22": 2.4, "La27": 2.32, "F97": -0.75, "Nb109": 2.62, "Cl112": -0.71}, "gap_eV": {"r²SCAN+rVV10": 1.75, "HSE06-D3(BJ)": 2.6}, "dipole_e_Å": -0.63, "other_bonds_since_the_reactants": "La3–Cl113, La5–Cl111, La22–Cl110, F91–Nb109 and F96–Nb109 formed"}, {"state": "the surface after the step", "is": "a minimum", "lengths_Å": {"Cl112–La27": 3.1}, "bonded_neighbours_Å": {"La5": "8 F at 2.36 to 2.85, Cl112 3.07", "La22": "8 F at 2.42 to 2.82, Cl112 2.92", "La27": "8 F at 2.40 to 2.67, Cl112 3.10", "Cl112": "La22 2.92, La5 3.07, La27 3.10"}, "bader_charges_e": {"La5": 2.37, "La22": 2.37, "La27": 2.38, "Cl112": -0.75}, "gap_eV": {"r²SCAN+rVV10": 5.93, "HSE06-D3(BJ)": 7.69}, "band_edges_from_the_vacuum_eV": {"r²SCAN+rVV10": {"highest_filled": -8.2, "lowest_empty": -2.28}, "HSE06-D3(BJ)": {"highest_filled": -8.86, "lowest_empty": -1.17}}, "dipole_e_Å": -0.14, "other_bonds_since_the_reactants": "La5–Cl112 and La22–Cl112 formed"}, {"state": "the leaving gas", "is": "a molecule of NbCl₄F", "lengths_Å": {"Nb109–F97": 1.87}, "bonded_neighbours_Å": {"F97": "Nb109 1.87", "Nb109": "F97 1.87, Cl110 2.27, Cl111 2.27, Cl114 2.27, Cl113 2.32"}, "bader_charges_e": {"F97": -0.61, "Nb109": 2.54}, "homo_lumo_gap_eV": {"r²SCAN+rVV10": 3.64, "HSE06-D3(BJ)": 4.54}}]}, "structures": {"about": "Positions in Å of the reacting groups and the atoms that hold them, with the vacuum along +z. The minima and saddles are r²SCAN+rVV10's. The slab is periodic in its plane, so two bonded atoms may be printed a cell apart.", "the path's start": "La3 4.06 9.45 14.49; La5 2.09 6.03 14.47; La22 6.20 6.08 14.47; La27 4.07 2.27 14.51; F91 2.49 8.04 15.67; F96 5.77 8.21 15.61; F97 4.16 5.60 15.96; Nb109 4.17 5.41 18.02; Cl110 6.50 5.45 17.60; Cl111 1.84 5.46 17.69; Cl112 4.17 3.07 17.51; Cl113 4.20 7.69 18.33; Cl114 4.22 4.91 20.23", "the saddle": "La3 4.14 9.43 14.44; La5 2.07 5.99 14.38; La22 6.26 6.07 14.43; La27 4.05 2.36 14.70; F91 2.97 7.79 16.04; F96 5.62 8.08 15.69; F97 4.17 5.69 15.78; Nb109 3.97 6.62 17.57; Cl110 6.24 6.04 17.65; Cl111 1.75 5.74 17.41; Cl112 4.24 3.27 17.30; Cl113 4.19 8.77 18.32; Cl114 3.80 5.92 19.72", "the path's end": "La3 4.14 9.49 14.38; La5 2.09 5.98 14.42; La22 6.23 5.98 14.46; La27 4.06 2.32 14.68; F91 2.85 7.96 15.87; F96 5.41 7.99 15.86; F97 4.16 5.83 15.88; Nb109 4.12 7.21 17.42; Cl110 6.22 6.19 17.73; Cl111 2.03 6.05 17.62; Cl112 4.53 3.19 17.15; Cl113 4.13 9.54 17.74; Cl114 4.02 7.11 19.70", "the deeper bound state": "La5 2.10 5.98 14.52; La15 -0.17 2.35 14.45; La16 -2.16 5.91 14.42; La22 6.29 6.06 14.48; La27 4.06 2.38 14.50; F29 2.07 6.18 12.08; F33 1.92 8.59 13.30; F36 0.14 4.81 13.44; F56 6.55 8.34 13.27; F57 8.20 5.34 13.15; F59 -4.06 7.26 15.11; F60 -0.05 7.18 14.66; F69 5.89 5.96 12.08; F72 4.15 7.03 13.82; F75 4.28 2.18 12.08; F83 3.79 4.51 13.29; F84 1.83 1.36 13.25; F85 4.21 0.09 13.65; F86 1.90 3.54 14.91; F87 6.22 3.59 14.11; F91 2.55 7.97 15.71; F93 -0.87 4.33 15.93; F95 -4.01 4.53 15.53; F96 5.68 8.04 15.70; F97 1.13 5.53 16.87; F98 5.92 1.23 15.54; F99 2.62 0.88 15.68; Nb109 -0.31 4.69 17.88; Cl110 0.77 2.63 17.64; Cl111 -1.56 6.67 17.48; Cl112 4.35 4.84 16.28; Cl113 -2.22 3.66 18.63; Cl114 0.58 5.30 19.87"}, "notes_on_the_results": {"doubts": ["DFT also converged a saddle 0.44 eV lower, on a proposed path that it didn't follow. That may belong to only a part of the step or lead to a poorer product, or the barrier may be that much lower."]}, "run_times": ["search for a molecule's low forms with the learned potential OrbMol-v2, 2 runs (6 atoms): 14 to 24 s each on 8 vCPUs (AMD EPYC, Intel Xeon).", "search for the step's paths with the learned potential PET-MAD and D3(BJ) (114 atoms): 4,600 s on 16 vCPUs (AMD EPYC).", "r²SCAN+rVV10 relaxation, with the learned potential PET-MAD choosing the steps, 12 runs (108 to 114 atoms): 36 to 275 s each on 16 vCPUs (AMD EPYC, Intel Xeon).", "r²SCAN+rVV10 single point, with a search for lower electronic states, 15 runs (108 to 114 atoms): 63 to 364 s each on 16 vCPUs (AMD EPYC, AMD EPYC 9755, Intel Xeon, Intel Xeon Platinum 8259CL).", "r²SCAN+rVV10 relaxation of a molecule in the DFT code, with the learned potential PET-MAD choosing the steps, 3 runs (6 atoms): 33 to 47 s each on 8 vCPUs (AMD EPYC, Intel Xeon).", "r²SCAN+rVV10 single point of a molecule in the DFT code, with a search for lower electronic states, 6 runs (6 atoms): 46 to 87 s each on 8 vCPUs (AMD EPYC, AMD EPYC 9755).", "r²SCAN+rVV10 search for saddles and their ends in the DFT code, with the learned potential PET-MAD choosing the steps (114 atoms): 1,832 s on 16 vCPUs (Intel Xeon).", "rev-vdW-DF2 single point of a molecule in the DFT code, with a search for lower electronic states, 4 runs (6 atoms): 18 to 49 s each on 8 vCPUs (AMD EPYC, Intel Xeon).", "RPBE single point of a molecule in the DFT code, with a search for lower electronic states, 4 runs (6 atoms): 19 to 26 s each on 8 vCPUs (AMD EPYC, Intel Xeon).", "HSE06-D3(BJ) single point of a molecule in the DFT code, with a search for lower electronic states, 2 runs (6 atoms): 21 to 22 s each on 8 vCPUs (AMD EPYC).", "ωB97M-V single point of a molecule in the DFT code, with a search for lower electronic states, 2 runs (6 atoms): 48 to 125 s each on 8 vCPUs (AMD EPYC, Intel Xeon).", "rev-vdW-DF2 single point, with a search for lower electronic states, 4 runs (108 to 114 atoms): 46 to 122 s each on 16 vCPUs (AMD EPYC, Intel Xeon).", "RPBE single point, with a search for lower electronic states, 4 runs (108 to 114 atoms): 44 to 88 s each on 16 vCPUs (AMD EPYC).", "HSE06-D3(BJ) single point, with a search for lower electronic states, 2 runs (108 atoms): 15 to 19 s each on one H200.", "ωB97M-V single point, with a search for lower electronic states, 3 runs (108 atoms): 28 to 39 s each on one H200.", "rev-vdW-DF2 single points on 4 structures in the DFT code, with a search for lower electronic states (114 atoms): 430 s on 16 vCPUs (Intel Xeon).", "RPBE single points on 4 structures in the DFT code, with a search for lower electronic states (114 atoms): 365 s on 16 vCPUs (AMD EPYC 9755).", "HSE06-D3(BJ) single points on 4 structures in the DFT code, with a search for lower electronic states (114 atoms): 59 s on one H100.", "ωB97M-V single points on 4 structures in the DFT code, with a search for lower electronic states (114 atoms): 139 s on one H100.", "r²SCAN+rVV10 force constants by finite differences in the DFT code, 5 runs (108 to 114 atoms): 297 to 1,445 s each on 16 vCPUs (AMD EPYC, Intel Xeon).", "r²SCAN+rVV10 force constants by finite differences in the DFT code, 2 runs (6 atoms): 137 to 239 s each on 8 vCPUs (AMD EPYC, Intel Xeon).", "search for bound states with the learned potential PET-MAD and D3(BJ) (114 atoms): 520 s on 16 vCPUs (AMD EPYC).", "HSE06-D3(BJ) single point, with a search for lower electronic states, 2 runs (108 to 114 atoms): 15 to 17 s each on one H100.", "ωB97M-V single point, with a search for lower electronic states (114 atoms): 43 s on one H100.", "search for low forms with the learned potential PET-MAD and D3(BJ) (108 atoms): 1,321 s on 16 vCPUs (AMD EPYC).", "r²SCAN+rVV10 relaxation of a molecule in the DFT code, with the learned potential OrbMol-v2 choosing the steps, 3 runs (6 atoms): 25 to 32 s each on 16 vCPUs (AMD EPYC).", "HSE06-D3(BJ) single point of a molecule in the DFT code, with a search for lower electronic states, 2 runs (6 atoms): 12 to 18 s each on one H200.", "ωB97M-V single point of a molecule in the DFT code, with a search for lower electronic states, 2 runs (6 atoms): 17 to 22 s each on one H200."]}